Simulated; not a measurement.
{"formula": "FeGa3", "space_group": "P4_2/mnm", "property": "sound speeds, the Debye temperature, and rough estimates of the thermal conductivity", "method": {"name": "Christoffel's equation for sound, starting from the crystal as relaxed in vdW-DF2", "program": "VASP 6.6.1", "run_in": "vdW-DF2", "by_quantity": ["Debye temperature, longitudinal speed of sound, transverse speed of sound: vdW-DF2, from the elastic constants"], "in_general": "The elastic constants, from strained cells in the ground state's own method, give the speeds and the Debye temperature. Cahill's model gives the conductivity of a glass, and Slack's formula a rough one for the crystal, with no scattering calculated and the anharmonicity guessed from Poisson's ratio. In our test on 51 measured crystals, with r²SCAN's elastic constants, Slack's was typically off by a factor of 2.6, either way. The ground state's own program gives the stresses. Our own scripts fit the elastic constants to them, and apply the published formulas."}, "structure": {"cell": {"a": 6.458, "c": 6.857}, "sites": [["Fe", "4f", 0.1603, 0.1603, 0], ["Ga", "4c", 0, 0.5, 0], ["Ga", "8j", 0.3457, 0.3457, 0.2642]], "relaxed_in": "vdW-DF2", "starting_structure": "a measured one from the Crystallography Open Database"}, "values": {"longitudinal_sound_speed_of_a_polycrystal_in_km/s": 4.66, "shear_sound_speed_of_a_polycrystal_in_km/s": 2.76, "Debye_mean_of_the_sound_speeds_in_km/s": 3.05, "highest_sound_speed_in_any_direction_in_km/s": 4.92, "lowest_sound_speed_in_any_direction_in_km/s": 2.39, "acoustic_impedance_of_a_polycrystal_in_MRayl": 28.7, "Debye_temperature_from_the_elastic_constants_in_K": 347, "least_lattice_thermal_conductivity_at_300_K_by_Cahill's_model_in_W/(m_K)": 0.76, "lattice_thermal_conductivity_at_300_K_by_Slack's_formula_in_W/(m_K)": 6.2}, "notes_on_the_results": {"notes": ["Sound, from the elastic constants by VASP's vdW-DF2: in a polycrystal 4.66 km/s lengthwise and 2.76 in shear, from a bulk modulus of 71.2 GPa, a shear modulus of 47.0 GPa and a density of 6.16 g/cm³. Its acoustic impedance is 28.7 MRayl.", "The three waves' speeds in km/s are 4.54, 3.10 and 2.98 along a; 4.14, 2.98 and 2.98 along c. Over all directions they range from 2.39 to 4.92.", "Debye temperature: 347 K, from a mean speed of 3.05 km/s, which is over the single crystal's directions and weights the slowest waves most.", "Cahill's model gives 0.76 W/(m K) at 300 K for the conductivity that its lattice would have as a glass, which is roughly the least that it could have.", "Slack's formula gives 6.2 W/(m K) at 300 K, for 16 atoms in the primitive cell and a Grüneisen parameter of 1.41, which is only guessed from Poisson's ratio, 0.23. No scattering of phonons was calculated."]}, "run_times": {"this_calculation": ["The learned potential PET-OMat, finite-difference Hessian to precondition DFT's relaxation, 4 runs (16 atoms): 10 s each on 4 vCPUs (AMD EPYC), summing to 40 s.", "VASP, vdW-DF2 relaxation in a fixed cell for the elastic constants, 4 runs (16 atoms, 192 k-points, 3 steps): 6.1 to 13 min each on 32 vCPUs, summing to 36 min.", "Together these used 19 vCPU-hours."]}}